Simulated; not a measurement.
{"material": "amorphous SiO₂/largely crystalline HfO₂ with an oxide layer of 75% Rb and 25% Nb", "family": "dipole layers between amorphous silica and largely crystalline hafnia", "design": {"dopant": "Nb", "codopant": "Rb", "share": 75}, "added_cations_1e14_per_cm2": {"Nb": 1.81, "Rb": 5.44}, "method": "Learned potentials made this structure. NEP89 quenched the two films, and PET-MAD relaxed them, and then, with every mass set to 25 u, melted the middle of the stack at 5000 K, held it at 3200 K for 4.5 ps, cooled it to 1400 K in 9 ps and then to 100 K, and relaxed it. r²SCAN at 500 eV (PAW, Γ point, dipole correction) then relaxed it for up to 12 steps, towards 0.12 eV/Å. Atoms tagged 0 stayed where the potentials put them, and those tagged 2 moved as one body. The undoped stacks' and crystalline oxides' values were calculated beforehand in the DFT code, with the same PAW files. A threshold shift is the vacuum step of a blank, which is the same stack with a layer of HfO₂, less this stack's.", "check_against_measurements": "This method missed its check: for six elements, differences between mean shifts were 0.32 V off, where 0.25 was allowed and predicting no change gives 0.44. That supports a large change's direction, and not its size. The other quantities are unchecked. No measured shift was compared for Nb. No measured shift was compared for Rb.", "limits": "There is no silicon channel, gate metal or fixed charge, and the layer was put at the interface by hand. The potentials have no explicit long-range electrostatics. PET-MAD's energies favour large dipoles more than r²SCAN's do, so it probably exaggerates differences between layers. The slab's free faces can set its gap. The melt's height is fixed by an assumed volume for each oxide, which the added thickness mostly repeats.", "note": "This is one small glass. Its step scatters from glass to glass by 0.6 to 1.2 V, depending on the layer, so only the mean of many is a prediction. A state's shares are as the DFT code divides it among the atoms, and another division would give other shares.", "zero_of_the_shifts": "The blank only adds HfO₂ to HfO₂, which should shift nothing, yet its vacuum step lies 0.26 ± 0.05 V from that of the stack with no layer, for an unknown cause. So the zero of these shifts is unsure by about that much, and those from the blank were mostly more negative than the measured ones.", "threshold_shift_of_all_cells_V": {"mean": -1.664, "standard_error": 0.115, "cells": 126, "mean_from_the_stack_with_no_layer": -1.396}, "r2SCAN": {"vacuum_step_hafnia_less_silica_eV": 2.236, "slab_gap_eV": 1.793, "highest_filled_state_shares": {"O": 0.94, "Si": 0.0, "Hf": 0.05, "Rb": 0.0, "Nb": 0.0}, "lowest_empty_state_shares": {"O": 0.71, "Si": 0.26, "Hf": 0.0, "Rb": 0.04, "Nb": 0.0}, "threshold_shift_V": -4.142, "largest_force_left_eV_per_angstrom": 0.114, "dopants": {"Nb": {"effective_coordination_number": 4.91, "oxygen_bond_angstrom": 1.931, "share_of_its_oxygens_on_Si": 0.1, "share_of_its_oxygens_on_Hf": 0.7}, "Rb": {"effective_coordination_number": 4.99, "oxygen_bond_angstrom": 2.906, "share_of_its_oxygens_on_Si": 0.48, "share_of_its_oxygens_on_Hf": 0.48}}, "Si_O_Si_bridges": 46, "oxygens_on_one_Si": 4, "O_O_bonds": 0}, "structure_from_the_learned_potentials": {"cell_angstrom": [10.5, 10.5, 30.0], "elements": "O O O O O Si O Si O O O O Si O Si O Si O Si O O O O Si O Si Si Si O Si O O O Si O Si Si O Si Si O O Si O O Si O Si O O O O O O O Si Si O O O O Si O O O O O O Si O O Si O Hf O O O O Hf Hf O O Hf O O Hf O O Hf O Hf O O O O O Hf O Hf O O O O O O O Hf O O O Hf Hf Hf O O Hf O Hf Hf O O O Hf Hf Hf O O O O O O Hf Hf Hf O O Hf O O O O O O Hf O Rb Rb O O O Rb Rb Rb O Rb Nb O O Nb O", "tags": "0001011101010110011000000001011011100000001011011100110001011111101111011222212112112211212122221211222212212112211212122211112221121112111112121111111111111111", "positions_angstrom": [[1.98, 3.914, 8.166], [7.871, 2.614, 8.284], [5.545, 5.747, 6.788], [4.092, 7.496, 9.761], [4.013, 0.08, 6.208], [1.546, 1.736, 12.091], [4.942, 5.848, 13.087], [1.894, 4.64, 11.462], [9.98, 6.447, 5.406], [9.078, 2.98, 12.879], [4.756, 4.007, 8.556], [5.665, 8.872, 10.848], [0.583, 4.335, 8.896], [6.963, 9.642, 15.01], [4.024, 8.514, 11.086], [0.914, 9.46, 9.145], [7.845, 2.907, 6.669], [1.292, 3.337, 12.199], [2.062, 0.012, 9.728], [8.814, 4.104, 6.148], [8.344, 1.584, 5.833], [6.611, 7.559, 8.465], [1.002, 4.284, 5.752], [5.262, 9.753, 6.824], [1.362, 9.98, 6.632], [8.335, 0.04, 6.356], [10.143, 5.045, 6.247], [9.162, 1.453, 12.337], [5.351, 8.254, 6.2], [5.678, 4.532, 12.527], [0.219, 1.029, 12.727], [2.798, 0.661, 8.459], [9.502, 5.708, 12.457], [6.886, 0.55, 14.197], [3.013, 1.401, 12.704], [9.176, 7.733, 6.045], [5.084, 4.227, 6.986], [10.095, 8.07, 7.341], [2.203, 3.553, 6.578], [0.196, 9.522, 7.697], [6.27, 3.27, 6.418], [4.989, 9.603, 8.411], [4.593, 1.775, 12.42], [9.394, 0.018, 7.611], [8.827, 1.489, 10.712], [4.6, 3.633, 10.123], [2.123, 1.965, 6.273], [3.503, 6.564, 13.294], [8.174, 0.451, 13.091], [5.697, 4.538, 10.905], [6.756, 10.362, 6.695], [8.835, 9.25, 5.427], [3.181, 4.175, 10.636], [3.666, 7.987, 12.523], [10.26, 2.956, 9.068], [2.582, 0.539, 6.86], [6.294, 7.138, 6.918], [3.029, 9.717, 10.732], [7.734, 7.048, 6.237], [3.263, 6.818, 14.814], [8.417, 4.061, 10.586], [8.647, 4.42, 12.224], [7.198, 4.683, 12.985], [2.281, 5.775, 12.539], [1.481, 1.254, 10.547], [10.331, 5.324, 7.849], [4.754, 2.109, 10.773], [0.863, 5.134, 10.279], [8.766, 2.749, 9.666], [4.898, 3.238, 13.104], [3.7, 4.014, 6.17], [5.446, 8.34, 9.301], [8.681, 2.368, 20.989], [1.71, 7.359, 23.066], [5.207, 0.676, 24.594], [10.459, 0.99, 22.767], [5.206, 3.483, 24.532], [3.454, 5.216, 19.167], [8.71, 2.109, 23.061], [7.2, 8.763, 16.946], [9.644, 9.522, 16.25], [1.707, 0.676, 24.589], [3.504, 3.652, 20.471], [8.315, 7.092, 17.037], [5.211, 8.736, 24.54], [5.211, 7.36, 23.07], [7.494, 10.133, 18.401], [10.315, 10.464, 18.96], [3.46, 10.025, 24.165], [1.978, 10.175, 20.172], [10.461, 10.027, 24.163], [3.195, 2.446, 18.885], [3.459, 0.991, 22.774], [8.71, 5.924, 24.591], [5.205, 5.923, 24.594], [6.964, 8.768, 22.589], [1.557, 1.41, 19.151], [10.459, 6.243, 22.772], [8.651, 1.166, 19.357], [5.214, 7.599, 20.958], [1.708, 5.923, 24.587], [3.459, 6.243, 22.771], [1.706, 3.484, 24.526], [6.959, 6.244, 22.778], [1.449, 0.749, 17.196], [3.453, 3.513, 22.576], [10.457, 4.772, 24.156], [5.176, 10.089, 20.197], [10.459, 8.764, 22.586], [1.665, 7.661, 20.91], [10.35, 3.908, 20.467], [3.455, 4.773, 24.158], [5.208, 2.109, 23.065], [10.3, 2.517, 18.936], [5.269, 4.875, 20.741], [6.961, 10.026, 24.17], [5.205, 2.423, 20.971], [1.708, 2.108, 23.058], [6.881, 9.104, 20.392], [1.713, 8.734, 24.535], [8.708, 3.485, 24.53], [10.454, 3.514, 22.573], [1.719, 6.318, 19.197], [5.198, 6.26, 19.274], [10.466, 9.018, 20.444], [8.606, 10.183, 20.786], [6.957, 3.517, 22.579], [6.96, 0.994, 22.78], [8.711, 8.736, 24.543], [0.39, 8.053, 18.657], [7.221, 2.435, 18.812], [6.958, 4.774, 24.163], [6.889, 3.649, 20.417], [3.569, 8.983, 20.493], [8.866, 7.642, 20.635], [8.714, 0.677, 24.591], [8.545, 6.348, 19.003], [1.622, 2.36, 20.975], [8.605, 4.903, 20.632], [6.912, 5.154, 18.834], [6.761, 7.742, 18.917], [3.468, 8.767, 22.584], [10.36, 5.41, 18.851], [8.711, 7.362, 23.071], [2.136, 6.295, 17.218], [9.387, 7.118, 10.066], [7.339, 7.711, 13.169], [1.605, 4.857, 20.675], [3.524, 7.794, 18.855], [2.075, 8.751, 16.369], [5.036, 0.986, 17.561], [0.201, 6.565, 15.323], [6.477, 4.128, 16.3], [5.166, 8.641, 16.727], [9.727, 1.969, 15.828], [3.632, 7.372, 16.695], [5.566, 0.673, 13.08], [6.974, 1.802, 15.132], [0.643, 9.517, 17.254], [4.882, 6.099, 17.178]]}, "structure_after_r2SCAN": {"cell_angstrom": [10.5, 10.5, 30.0], "elements": "O O O O O Si O Si O O O O Si O Si O Si O Si O O O O Si O Si Si Si O Si O O O Si O Si Si O Si Si O O Si O O Si O Si O O O O O O O Si Si O O O O Si O O O O O O Si O O Si O Hf O O O O Hf Hf O O Hf O O Hf O O Hf O Hf O O O O O Hf O Hf O O O O O O O Hf O O O Hf Hf Hf O O Hf O Hf Hf O O O Hf Hf Hf O O O O O O Hf Hf Hf O O Hf O O O O O O Hf O Rb Rb O O O Rb Rb Rb O Rb Nb O O Nb O", "tags": "0001011101010110011000000001011011100000001011011100110001011111101111011222212112112211212122221211222212212112211212122211112221121112111112121111111111111111", "positions_angstrom": [[1.98, 3.914, 8.166], [7.871, 2.614, 8.284], [5.545, 5.747, 6.788], [4.061, 7.526, 9.734], [4.013, 0.08, 6.208], [1.39, 1.749, 12.067], [4.756, 5.858, 13.318], [1.788, 4.631, 11.431], [9.98, 6.447, 5.406], [8.907, 2.99, 12.859], [4.756, 4.007, 8.556], [5.658, 8.864, 10.842], [0.583, 4.335, 8.896], [6.444, 9.76, 14.904], [4.019, 8.529, 11.082], [0.914, 9.46, 9.145], [7.845, 2.907, 6.669], [1.124, 3.352, 12.152], [2.051, 0.027, 9.735], [8.814, 4.104, 6.148], [8.344, 1.584, 5.833], [6.611, 7.559, 8.465], [1.002, 4.284, 5.752], [5.262, 9.753, 6.824], [1.362, 9.98, 6.632], [8.335, 0.04, 6.356], [10.143, 5.045, 6.247], [9.008, 1.453, 12.349], [5.351, 8.254, 6.2], [5.484, 4.619, 12.587], [0.072, 1.032, 12.692], [2.798, 0.661, 8.459], [9.362, 5.701, 12.448], [6.637, 0.646, 14.114], [2.869, 1.451, 12.643], [9.176, 7.733, 6.045], [5.084, 4.227, 6.986], [10.095, 8.07, 7.341], [2.203, 3.553, 6.578], [0.196, 9.522, 7.697], [6.27, 3.27, 6.418], [4.989, 9.603, 8.411], [4.438, 1.844, 12.353], [9.394, 0.018, 7.611], [8.757, 1.487, 10.696], [4.5, 3.699, 10.124], [2.123, 1.965, 6.273], [3.307, 6.618, 13.324], [7.994, 0.456, 13.068], [5.442, 4.723, 10.958], [6.756, 10.362, 6.695], [8.835, 9.25, 5.427], [3.009, 4.09, 10.552], [3.633, 7.981, 12.491], [10.26, 2.956, 9.068], [2.582, 0.539, 6.86], [6.294, 7.138, 6.918], [3.035, 9.748, 10.726], [7.734, 7.048, 6.237], [2.734, 6.963, 14.716], [8.312, 4.058, 10.559], [8.486, 4.428, 12.205], [7.034, 4.717, 12.944], [2.218, 5.795, 12.422], [1.384, 1.236, 10.523], [10.331, 5.324, 7.849], [4.696, 2.179, 10.725], [0.779, 5.177, 10.254], [8.748, 2.756, 9.674], [4.687, 3.298, 13.062], [3.7, 4.014, 6.17], [5.438, 8.334, 9.303], [7.871, 2.621, 20.802], [0.884, 7.618, 22.899], [4.381, 0.935, 24.427], [9.633, 1.249, 22.6], [4.38, 3.742, 24.365], [2.661, 5.512, 19.072], [7.884, 2.368, 22.894], [6.396, 8.952, 16.865], [9.027, 9.763, 16.003], [0.881, 0.936, 24.422], [2.696, 3.914, 20.322], [7.522, 7.288, 16.845], [4.385, 8.996, 24.373], [4.385, 7.62, 22.903], [6.717, 10.356, 18.242], [9.527, 10.711, 18.76], [2.634, 10.284, 23.998], [1.192, 10.428, 19.984], [9.635, 10.286, 23.996], [2.357, 2.757, 18.699], [2.633, 1.25, 22.607], [7.884, 6.183, 24.424], [4.379, 6.182, 24.426], [6.138, 9.028, 22.422], [0.76, 1.668, 18.996], [9.633, 6.502, 22.604], [7.856, 1.414, 19.173], [4.401, 7.86, 20.792], [0.882, 6.182, 24.42], [2.633, 6.503, 22.604], [0.88, 3.743, 24.359], [6.133, 6.503, 22.611], [0.777, 0.974, 17.04], [2.627, 3.772, 22.409], [9.631, 5.032, 23.989], [4.384, 10.329, 20.024], [9.633, 9.023, 22.418], [0.859, 7.927, 20.733], [9.542, 4.147, 20.307], [2.629, 5.032, 23.99], [4.382, 2.368, 22.898], [9.5, 2.769, 18.738], [4.482, 5.125, 20.614], [6.135, 10.286, 24.002], [4.38, 2.671, 20.78], [0.882, 2.367, 22.891], [6.092, 9.355, 20.261], [0.887, 8.994, 24.368], [7.882, 3.744, 24.363], [9.628, 3.774, 22.406], [0.907, 6.565, 19.062], [4.418, 6.498, 19.159], [9.666, 9.275, 20.268], [7.811, 10.444, 20.617], [6.131, 3.777, 22.412], [6.134, 1.253, 22.613], [7.885, 8.995, 24.376], [-0.385, 8.298, 18.471], [6.407, 2.66, 18.634], [6.132, 5.033, 23.995], [6.073, 3.872, 20.262], [2.772, 9.238, 20.348], [8.068, 7.904, 20.456], [7.888, 0.936, 24.424], [7.743, 6.565, 18.878], [0.79, 2.616, 20.798], [7.805, 5.165, 20.472], [6.11, 5.373, 18.69], [5.991, 7.965, 18.784], [2.642, 9.026, 22.417], [9.56, 5.652, 18.66], [7.885, 7.622, 22.904], [1.41, 6.497, 17.084], [9.52, 7.335, 10.347], [7.252, 7.657, 13.564], [0.773, 5.123, 20.522], [2.743, 8.078, 18.674], [1.347, 8.933, 16.152], [4.211, 1.196, 17.512], [-0.492, 6.677, 15.396], [5.726, 4.23, 16.264], [4.402, 8.928, 16.577], [9.295, 2.484, 15.827], [2.897, 7.616, 16.626], [5.407, 0.726, 12.925], [6.734, 1.964, 14.949], [-0.053, 9.752, 17.073], [4.167, 6.344, 17.055]]}, "run_times": ["melt and quench of 2 cells with the learned potential PET-MAD, 64 runs (160 atoms): 2,134 to 6,205 s each on 4 vCPUs (AMD EPYC, Intel Xeon).", "r²SCAN relaxation, 126 runs (160 atoms): 122 to 906 s each on 16 vCPUs (AMD EPYC, Intel Xeon).", "HSE06 single point, 4 runs (160 atoms): 405 to 897 s each on 16 vCPUs (AMD EPYC, Intel Xeon)."]}